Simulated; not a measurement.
{"formula": "Tl2UPuO6", "space_group": "Fm-3m", "property": "relaxed structure and formation energy", "method": {"name": "r²SCAN", "program": "dft", "known_error": "On compounds of Pa to Cm in our tests, with or without rVV10, it missed over 50 measured formation enthalpies by 0.07 to 0.08 eV per atom and 147 volumes by 2.2% on average."}, "notes": ["A learned potential took the relaxation's first steps, and DFT finished it. No distortion of lower symmetry was looked for, except any that an order of spins or orbitals brings, so the crystal may be unstable against one.", "The values with spin–orbit coupling rest on a further run, with no atom moved and the spins started along c. All the others leave it out. With Pa to Cm we haven't tested the coupling's effect on the formation energy against measurement, and it can differ much between functionals and between programs.", "The hull is built from a list of measured and predicted phases of these elements, in the same method. Most of those were relaxed by a learned potential and then loosely by DFT, which in a few left the potential's cell as it was.", "In our tests the cohesive energies of Th to Cm missed by up to 1 eV per atom.", "Without spin–orbit coupling, which lowers free atoms of Tl, Pb, Bi and Po, the cohesive energy is too high.", "The density takes Pu's mass number as 244.", "Our list of phases has no other structure of this formula, so none was compared.", "A partly filled 5f shell has several states in r²SCAN, and a calculation can end in one that is up to 0.1 eV per atom above the lowest, with another gap and another ranking of the magnetic orders.", "The moments on plutonium are the spins alone, without the orbital moment, which opposes the spin and is usually as large or larger. The real moments on plutonium, and their order, may be quite different, or they may vanish.", "Uranium and plutonium have no stable isotopes, so this crystal is radioactive.", "Its two gaps alone don't show whether spin–orbit coupling has inverted the bands.", "With spin–orbit coupling a gap in r²SCAN is usually too narrow, unless the bands are inverted, so it needn't be nearer the real one than the gap without.", "r²SCAN can choose the wrong magnetic order, or give one to a crystal that really has none."], "caution": "Some of these results are doubtful; see the notes after them.", "values": {"formation_energy_eV_per_atom": -2.601, "energy_above_hull_meV_per_atom": 64, "cohesive_energy_eV_per_atom": 5.59, "band_gap_eV": 0.99, "gap_is_direct": true, "least_direct_gap_eV": 0.99, "density_g_per_cm3": 10.08, "volume_Å3_per_atom": 16.25, "magnetic_order": "ferromagnetic", "kind_of_order_is_decided_in_this_method": true, "net_moment_μB_per_formula_unit": 4.0, "formation_energy_with_spin_orbit_eV_per_atom": -2.606, "band_gap_with_spin_orbit_eV": 0.69, "dimensions_of_bonding": 3, "is_polar": false, "nearest_neighbours_Å": {"U–O": 2.09, "Pu–O": 2.24, "Tl–O": 3.06}, "neighbours": {"Tl": "12 O at 3.06 Å [TlO₁₂ cuboctahedron]", "U": "6 O at 2.09 Å [UO₆ octahedron]", "Pu": "6 O at 2.24 Å [PuO₆ octahedron]", "O": "1 U at 2.09 Å, 1 Pu at 2.24 Å and 4 Tl at 3.06 Å"}, "shortest_distances_of_other_pairs_Å": {"Tl–U": 3.75, "Tl–Pu": 3.75}, "lowest_mixture_of_other_formulas": [{"formula": "Tl2UO4", "space_group": "Cmce", "share_of_atoms": 0.7, "formation_energy_eV_per_atom": -2.272, "structure_is_from": "our own calculations"}, {"formula": "PuO2", "space_group": "Fm-3m", "share_of_atoms": 0.3, "formation_energy_eV_per_atom": -3.581, "structure_is_from": "the Materials Project"}], "energy_above_that_mixture_meV_per_atom": 64}, "structure": {"cell": {"a": 8.663}, "sites": [["Tl", "8c", 0.25, 0.25, 0.25], ["U", "4a", 0, 0, 0], ["Pu", "4b", 0.5, 0.5, 0.5], ["O", "24e", 0.2417, 0, 0]], "relaxed_in": "r²SCAN", "before_relaxation": {"source": "a calculated one from the Alexandria database", "space_group": "Fm-3m", "cell": {"a": 8.692}, "sites": [["Tl", "8c", 0.25, 0.25, 0.25], ["U", "4a", 0, 0, 0], ["Pu", "4b", 0.5, 0.5, 0.5], ["O", "24e", 0.2432, 0, 0]]}}, "notes_on_the_results": {"notes": ["Through its 12 O, Tl shares faces with 6 Tl, 4 U and 4 Pu, and corners with 12 Tl. Through its 6 O, U shares faces with 8 Tl, and corners with 6 Pu. Through its 6 O, Pu shares faces with 8 Tl, and corners with 6 U.", "The formation energy is relative to hcp Tl, α-U, distorted δ-Pu (not its usual form, antiferromagnetic in r²SCAN, unlike the real metal) and O₂ molecules.", "A distortion to a lower symmetry strains the crystal by up to 0.7% and shifts atoms by up to 0.03 Å, which is averaged out in the structure that is given.", "The band gap is direct, at X. Both edges of the gap belong to the majority spin. r²SCAN puts the filled 5f levels of plutonium too high and the empty ones too low, so the real gap may be much wider than r²SCAN's, as it was by 1.5 to 2 eV in our tests of three dioxides."]}, "run_times": {"relaxation_and_ground_state": ["The learned potential PET-OMat, first guess at the structure, which DFT may not use (10 atoms): 8 s on 4 vCPUs (AMD EPYC).", "r²SCAN single point, 6 runs (spin-polarised): from 20 s (10 atoms, 4×4×4 k-mesh, light settings) to 66 s (20 atoms, 32 k-points, light settings) on 4 vCPUs (Intel Xeon), summing to 4.2 min.", "r²SCAN single point, 5 runs (spin-polarised): from 39 s (40 atoms, 16 k-points, light settings) to 11 min (40 atoms, 128 k-points) on 16 vCPUs (Intel Xeon), summing to 14 min.", "r²SCAN relaxation (10 atoms, 5×5×5 k-mesh, spin-polarised, 5 steps): 70 s on 4 vCPUs (Intel Xeon).", "r²SCAN relaxation, 2 runs (40 atoms, spin-polarised): 6.1 min (72 k-points, 2 steps) and 34 min (128 k-points, 6 steps) on 16 vCPUs (Intel Xeon).", "r²SCAN single point with band energies, 3 runs (10 atoms, 6×6×6 k-mesh, spin-polarised): from 32 s (bands at 29 k-points) to 60 s (bands at 226 k-points) on 16 vCPUs (Intel Xeon), summing to 2.1 min.", "r²SCAN single point with band energies (10 atoms, 4×4×4 k-mesh, bands at 9 k-points, spin-polarised): 88 s on 4 vCPUs (Intel Xeon).", "r²SCAN+SOC single point with band energies, 2 runs (10 atoms, 4×4×4 k-mesh): 1.8 min (bands at 9 k-points) and 7.6 min (with a search for the band edges over many further k-points) on 16 vCPUs (Intel Xeon).", "Together these used 18 vCPU-hours."]}}